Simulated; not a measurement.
{"series": "Capture at the levels of La_Hf–Ta_Hf in monoclinic HfO₂", "what_changes": "the charge", "about": "These values are gathered from the members' own records, and the series may have further members that aren't given here. A pair of members is compared in the methods that have both. The methods disagree on it if two put it in opposite orders, each by more than any stated margin, and it's otherwise too close to tell if one is within that margin. Signs are counted likewise. A percentage is null where the mean size is within the margin. Agreement between methods doesn't show that they're right.", "quantities": [{"quantity": "the level above the valence band, in eV", "methods_and_checks": ["DFT, in supercells of 120 to 224 sites, with the screened hybrid HSE06, r²SCAN with 1/ε∞ of exact exchange (DD-r²SCAN), the middle-range hybrid HISS and plain r²SCAN. Each has its own band edges and its own curves, along the line between the two charges' minima. A small v is a vacancy. HSE06's levels passed their lab check, missing 55 measured ones, mostly in Si, Ge and GaN, by 0.13 eV on average (10% of the gap), while HISS's and r²SCAN's failed it. HSE06's differences within a host missed by 0.14 eV, nearly their own mean size, its only three in oxides were about 0.4 eV too shallow, and no gate oxide or silicon nitride was checked."], "members": [{"member": "(+2/+1)", "note": "Its own record has further notes. The search for starts, in HSE06 or r²SCAN, met a state well under its own lowest La_Hf–Ta_Hf(+2), at this charge or another, in which the host had rearranged further or another defect had formed. That state wasn't taken as a start.", "HSE06": 0.24, "DD-r²SCAN": 0.73, "HISS": 0.75}, {"member": "(+1/0)", "HSE06": 0.62, "DD-r²SCAN": 1.06, "HISS": 1.04, "r²SCAN": 0.02}, {"member": "(0/-1)", "HSE06": 4.78, "DD-r²SCAN": 5.17, "HISS": 5.3, "r²SCAN": 4.03}, {"member": "(-1/-2)", "note": "Its own record has further notes.", "HSE06": 5.39, "DD-r²SCAN": 5.81, "HISS": 6.07, "r²SCAN": 4.53}], "agreement": {"margin": 0.03, "all methods": {"on_each_member's_sign": {"agree": 3, "disagree": 0}, "on_each_pair's_order": {"agree": 6, "disagree": 0}}, "DD-r²SCAN against HSE06": {"on_each_member's_sign": {"agree": 4, "disagree": 0}, "on_each_pair's_order": {"agree": 6, "disagree": 0}, "mean_difference": 0.435, "mean_absolute_difference_as_percent_of_the_mean_size": 15.8, "mean_absolute_difference_in_changes_between_members_as_percent_of_their_mean_size": 1.6}, "HISS against HSE06": {"on_each_member's_sign": {"agree": 4, "disagree": 0}, "on_each_pair's_order": {"agree": 6, "disagree": 0}, "mean_difference": 0.533, "mean_absolute_difference_as_percent_of_the_mean_size": 19.3, "mean_absolute_difference_in_changes_between_members_as_percent_of_their_mean_size": 4.0}, "r²SCAN against HSE06": {"on_each_member's_sign": {"disagree": 0}, "on_each_pair's_order": {"agree": 3, "disagree": 0}, "mean_difference": -0.737, "mean_absolute_difference_as_percent_of_the_mean_size": 20.5, "mean_absolute_difference_in_changes_between_members_as_percent_of_their_mean_size": 5.5}}}, {"quantity": "the mean of the two charges' relaxation energies, in eV", "methods_and_checks": ["DFT, in supercells of 120 to 224 sites, with the screened hybrid HSE06, r²SCAN with 1/ε∞ of exact exchange (DD-r²SCAN), the middle-range hybrid HISS and plain r²SCAN. Each has its own band edges and its own curves, along the line between the two charges' minima. A small v is a vacancy. These missed their lab check: 20 in HSE06, mostly in GaN, were too large by 0.17 eV on average (53% of their mean), as an offset and not a factor, though changes within a host were good to 28%."], "members": [{"member": "(+2/+1)", "note": "Its own record has further notes. HSE06's, DD-r²SCAN's and HISS's rest on an extended curve.", "HSE06": 1.16, "DD-r²SCAN": 1.24, "HISS": 1.41}, {"member": "(+1/0)", "note": "HSE06's, DD-r²SCAN's and r²SCAN's rest on an extended curve.", "HSE06": 1.34, "DD-r²SCAN": 1.44}, {"member": "(0/-1)", "note": "r²SCAN's rests on an extended curve.", "HSE06": 0.89, "DD-r²SCAN": 0.95, "HISS": 0.99, "r²SCAN": 0.78}, {"member": "(-1/-2)", "note": "Its own record has further notes. r²SCAN's rests on an extended curve.", "HSE06": 0.77, "DD-r²SCAN": 0.84, "HISS": 0.87, "r²SCAN": 0.65}]}, {"quantity": "the classical barrier to capturing an electron, in eV, where the level is in the gap and the curves give one under 2.5", "methods_and_checks": ["DFT, in supercells of 120 to 224 sites, with the screened hybrid HSE06, r²SCAN with 1/ε∞ of exact exchange (DD-r²SCAN), the middle-range hybrid HISS and plain r²SCAN. Each has its own band edges and its own curves, along the line between the two charges' minima. A small v is a vacancy. These missed their lab check: half of 16 in HSE06 were 0.12 to 2.3 eV where the measured activation energy is under 0.09, so a high one doesn't show that the real capture is slow."], "members": [{"member": "(+2/+1)", "note": "Its own record has further notes. HSE06's is over 2.5."}, {"member": "(+1/0)", "note": "DD-r²SCAN's rests on an extended curve."}, {"member": "(0/-1)", "note": "HSE06's, DD-r²SCAN's and r²SCAN's rest on an extended curve.", "HSE06": 0.0, "DD-r²SCAN": 0.07, "HISS": 0.02, "r²SCAN": 0.01}, {"member": "(-1/-2)", "note": "Its own record has further notes.", "HSE06": 0.06, "DD-r²SCAN": 0.0, "HISS": 0.04}]}, {"quantity": "the classical barrier to capturing a hole, in eV, where the level is in the gap and the curves give one under 2.5", "methods_and_checks": ["DFT, in supercells of 120 to 224 sites, with the screened hybrid HSE06, r²SCAN with 1/ε∞ of exact exchange (DD-r²SCAN), the middle-range hybrid HISS and plain r²SCAN. Each has its own band edges and its own curves, along the line between the two charges' minima. A small v is a vacancy. These missed their lab check: half of 16 in HSE06 were 0.12 to 2.3 eV where the measured activation energy is under 0.09, so a high one doesn't show that the real capture is slow."], "members": [{"member": "(+2/+1)", "note": "Its own record has further notes. HSE06's, DD-r²SCAN's and HISS's rest on an extended curve.", "DD-r²SCAN": 0.04, "HISS": 0.07}, {"member": "(+1/0)", "note": "HSE06's, DD-r²SCAN's and r²SCAN's rest on an extended curve.", "HSE06": 0.07, "DD-r²SCAN": 0.01, "HISS": 0.02}, {"member": "(0/-1)", "note": "HSE06's is over 2.5."}, {"member": "(-1/-2)", "note": "Its own record has further notes. HSE06's is over 2.5."}]}]}